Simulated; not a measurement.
{"formula": "ZnFeF5·2H2O", "space_group": "Imma", "property": "lattice thermal conductivity", "of": {"temperature_K": 600}, "method": {"name": "the phonons' Boltzmann equation with three-phonon, four-phonon and isotope scattering but none by spins, and wave-like tunnelling between branches, on forces from r²SCAN+U", "program": "The DFT code, phono3py 4.13 and FourPhonon 1.3, with our own scripts for the force constants", "known_error": "In our tests near 300 K, some in PBEsol, crystals that were too anharmonic for this method or had imaginary modes came out at 0.3 to 4 times the measured value."}, "notes": ["The forces are those of the antiferromagnetic state that was calculated, at 0 K. Heat that the spins carry is left out, and so is their scattering of phonons. That scattering would lower the lattice's part, above all where the spins are disordered. In our test at 300 K, MnF₂, MnO and MnTe, and NiO and Fe₂O₃ with a U, came out at 0.7 to 1.4 times their measured conductivities, but Cr₂O₃ at 3.4 times.", "An element's sites are numbered in the order in which the structure lists them.", "Wavevectors q are in the reciprocal axes of the conventional cell.", "The remaining notes are on the crystal's structure and ground state.", "A measured crystal that otherwise matches it is reported with a distortion to a lower symmetry, which the calculated one lacks.", "In our tests on five chlorides and bromides, the gap in r²SCAN with a U was up to 1.5 eV too narrow. We have tested no fluoride, whose gap may be several eV too narrow.", "r²SCAN+U can choose the wrong magnetic order, or give one to a crystal that really has none."], "caution": "Some of these results are doubtful; see the notes after them.", "values": {"conductivity_W_per_m_K": null}, "structure": {"cell": {"a": 7.489, "b": 10.811, "c": 6.45}, "sites": [["Zn", "4a", 0, 0, 0], ["Fe", "4c", 0.25, 0.25, 0.25], ["O", "8h", 0, 0.0565, 0.7012], ["H", "16j", 0.1044, 0.0836, 0.6239], ["F", "4e", 0, 0.25, 0.3334], ["F", "16j", 0.2058, 0.1233, 0.0451]], "relaxed_in": "r²SCAN+U (U = 2.5 eV on Fe)", "starting_structure": "a measured one from the Crystallography Open Database"}, "ground_state": {"method": "r²SCAN+U", "program": "dft", "energy_above_hull_meV_per_atom": 0, "magnetic_order": "antiferromagnetic"}, "notes_on_the_results": {"notes": ["The conductivity isn't settled, since in displacements as large as thermal motion's at 600 K the cubic forces are 30.4% of the harmonic ones, and we trust force constants of the lattice at rest only up to 30%. The fitted force constants give no imaginary phonon.", "Its phonons' widths are on average 97.7% of their frequencies, counting none as over 100%, where we trust this perturbation theory only up to 8%. Without four-phonon scattering, whose calculated rates are unsure once they are so high, the mean width would be 18.4%. The solution itself came to 1.30 W/(m K), as a mean over directions. That and the figures below may be far off, and count as no values. In our tests, crystals that were too anharmonic mostly came out at 0.4 to 0.9 times their measured conductivities, but CuI at 4 times. The force constants were fitted to the forces in 54 randomly displaced supercells, with Born charges found by perturbation theory with PBEsol+U, on the crystal as relaxed in that, with a U of 3.5 eV on Fe.", "By direction, the solution came to 2.41 W/(m K) along a, 0.45 along b and 1.03 along c.", "The heat capacity is 3.36 MJ/(m³ K). In displacements as large as classical thermal motion's, the cubic forces are 30% of the harmonic ones. The strongest bonds set that figure, which says little of a loosely held atom. Over all the modes, most of which carry little heat, the phonons' widths are on average 97.7% of their frequencies, and would be 18.4% without four-phonon scattering. Four-phonon collisions make 87% of the scattering of those that carry the heat.", "Half of the heat is carried by phonons below 36 cm⁻¹, and nine tenths below 211, in a spectrum that reaches 3668 and whose widest gap runs from 1685 to 3566. Half is carried by free paths of over 0.92 nm, in modes that hold 0.10% of the heat capacity. Half is carried by phonons that are faster than 2.8 km/s, and half by those that live longer than 0.31 ps. These medians follow whichever modes still carry the heat, so more scattering can raise them. Those figures are of the mean over directions. In the worst one, half of the heat is carried by modes that hold 0.04% of the heat capacity, and the carriers' velocities have a median component that way of 2.5 km/s, and their lifetimes a median of 0.57 ps. In the best, those are 0.12%, 2.2 km/s and 0.13 ps.", "By frequency, in steps of 50 cm⁻¹ from zero, the shares of the heat are 70, 7, 6, 5, 4 and 3%, with 5% above 300. By branch, counted from the lowest at each wavevector, the first 6 carry 28, 42, 5, 0, 1 and 1%, and the other 72 together 23%.", "These are the 8 modes with the largest shares of the heat on this mesh of 210 wavevectors, each with its number of equivalent wavevectors, its frequency, speed and lifetime, and their joint share: branch 2 at q = (0, 1/3, 1/7), ×4, 39 cm⁻¹, 2.9 km/s, 0.76 ps, 12.6%; branch 2 at q = (0, 0, 1/7), ×2, 24 cm⁻¹, 3.2 km/s, 1.4 ps, 12.1%; branch 1 at q = (0, 1/3, 0), ×2, 32 cm⁻¹, 2.8 km/s, 1.1 ps, 11.3%; branch 1 at q = (1/5, 0, 0), ×2, 27 cm⁻¹, 2.9 km/s, 0.81 ps, 7.6%; branch 2 at q = (1/5, 0, 1/7), ×4, 37 cm⁻¹, 2.8 km/s, 0.32 ps, 4.4%; branch 2 at q = (0, 1/3, 0), ×2, 33 cm⁻¹, 3.1 km/s, 0.29 ps, 3.7%; branch 2 at q = (1/5, 1/3, 1/7), ×8, 50 cm⁻¹, 2.8 km/s, 0.13 ps, 3.4%; branch 1 at q = (0, 0, 1/7), ×2, 22 cm⁻¹, 2.9 km/s, 0.48 ps, 3.3%. The modes nearest Γ also stand for the longer waves that the mesh misses, so their shares, and those of the lowest frequencies, depend on the mesh. The four-phonon rates are sampled at random, so the lifetime and share of a mode that is scattered mostly that way can be far off.", "It would be 37% higher without four-phonon scattering, the same with one isotope of each element, and the same by relaxation times. Tunnelling between modes gives 98% of it, or 1.3 W/(m K), which is left out of the shares of the heat above. In grains of 100 nm, whose walls scatter every phonon, it is 1.30 W/(m K), or 100% as much. That includes 1.3 W/(m K) of tunnelling, which was calculated again with the walls' scattering added to the modes' widths. Of the heat in those grains, tunnelling aside, half is carried below 38 cm⁻¹ and nine tenths below 214, and the lowest three branches carry 74%. With tunnelling, the conductivity within such a grain is 2.41 W/(m K) along a, 0.45 along b and 1.03 along c. Tunnelling isn't calculated again for the mean values without four-phonon scattering and with one isotope of each element, but is held at 1.3 W/(m K).", "By the fitted force constants, the lowest optical mode at Γ is 76 cm⁻¹, moving the atoms mostly along b, with 71% of its kinetic energy on O, 14% on Zn and 13% on F (10% on F2); and the lowest mode of the waves that double the cell, at q = (0, 1/2, 1/2), is 40 cm⁻¹, with 40% of its kinetic energy on F (29% on F2 and 10% on F1), 30% on O and 21% on Fe. A mode can be low because its atoms are heavy, so these shares needn't show which atom is held most loosely.", "At 600 K its phonons are strongly damped. Heat then also shifts their frequencies, which is left out, and can change the value by a third or more. The widths and the four-phonon share may be too high, and the conductivity too low, since the crystal has stiff bonds, with phonons up to 3668 cm⁻¹, and where such bonds swing, as in a molecular ion, this method can overstate four-phonon scattering. Hydrogen's zero-point motion is large, and its effect on the force constants is left out. In our test, r²SCAN gave LiH 1.5 times its measured conductivity, and NaH 3 times a pressed pellet's.", "A separate calculation of its harmonic spectrum, by frozen waves, found no imaginary mode at its own wavevectors.", "The remaining notes are on the crystal's structure and ground state.", "The crystal's relaxation began in space group Imm2 with 26 atoms in the primitive cell, and ended within 0.03 Å of the higher symmetry of space group Imma."]}, "run_times": {"this_property": ["Drawing of randomly displaced supercells: 3 s on 4 vCPUs (Intel Xeon).", "r²SCAN+U single point, 58 runs (spin-polarised): from 8 s (78 atoms, 4 k-points) to 43 s (130 atoms, 2×2×2 k-mesh) on 16 vCPUs (AMD EPYC), summing to 17 min.", "PBEsol+U single point (26 atoms, 45 k-points, spin-polarised): 24 s on 4 vCPUs (AMD EPYC).", "PBEsol+U relaxation, 2 runs (26 atoms, spin-polarised): 24 s (45 k-points, 9 steps) and 26 s (144 k-points, 2 steps) on 16 vCPUs (AMD EPYC).", "PBEsol+U single point with band energies, 2 runs (26 atoms, 144 k-points, spin-polarised): 32 s (bands at 74 k-points) and 40 s (bands at 100 k-points) on 16 vCPUs (AMD EPYC).", "PBEsol+U DFPT permittivity and Born charges with their ground state (26 atoms, 72 k-points, further k-points of its own for the field's response, spin-polarised): 47 s on 16 vCPUs (AMD EPYC).", "phono3py and FourPhonon, phonon Boltzmann transport with three-phonon scattering and randomly sampled four-phonon processes, after a fit of force constants to given forces (26 atoms, 210 three-phonon q-points): 3.8 min on 16 vCPUs (AMD EPYC).", "Together these used 6.3 vCPU-hours."]}}